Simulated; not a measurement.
{"formula": "La2FePtSi4", "space_group": "Amm2", "property": "orbital make-up of the electronic states", "method": {"name": "r²SCAN, with Löwdin's projections of the states", "program": "our DFT code", "known_error": "In our tests on 61 crystals, our DFT code and VASP agreed within 0.05 eV on a centre and 1 point on a share nine times in ten, but another choice of orbitals often changes a share by 10 to 60% of itself, and typically moves a centre by 0.1 eV, or by 0.3 for an early metal's d and 0.7 for a metal's p."}, "notes": ["Our DFT code projects the states on free atoms' orbitals, made orthogonal by Löwdin's method, and our own script averages over energy, so counts and shares are approximate.", "A shell's centre is the mean energy of the middle 80% of its filled states, over all its element's atoms, and its marks are the means around their 10% and 90% points. Its count includes its share of the bonds, so a formally empty shell has one too.", "Energies are from the Fermi level, and states are counted down to −12 eV, or −17 for La 5d and Si 3p. A shell may have gaps between its marks, so its centre is a mean and needn't be a level. Weight in a distant band can pull a mark far out, and the centre too.", "Densities of states are of both spins, and are converged to about 5%, except beside narrow peaks and in dips. Those at the Fermi level are averaged over about 0.1 eV, so beside a steep edge they take in its tail.", "The rest of the states lies in shells that aren't named, such as most elements' outer s, or in no orbital, as between the atoms. Most metals' empty p shells aren't projected on, so their neighbours' counts and shares take in part of that weight.", "The d shell of La is wide enough to take in part of the neighbours' states, so its weight in the filled states and at the Fermi level can be too high.", "The f shell of La is empty in the free atom, so its count is mixed in from other states, and its weight in the filled states and at the Fermi level depends much on the projection.", "These states are calculated without spin–orbit coupling, which would split Pt 5d.", "The remaining notes are on the crystal's structure and ground state.", "r²SCAN puts the magnetic metals Cr, Fe and Co too low in energy beside many of their compounds, so one that has been made can seem unstable, most of all where that element is among its competing phases.", "r²SCAN can give a metal moments that are too large, or that the real one lacks, and can choose the wrong order."], "structure": {"cell": {"a": 4.167, "b": 4.296, "c": 17.055}, "sites": [["La", "2a", 0, 0, 0], ["La", "2b", 0.5, 0, 0.2063], ["Fe", "2a", 0, 0, 0.3521], ["Pt", "2b", 0.5, 0, 0.8536], ["Si", "2a", 0, 0, 0.6382], ["Si", "2a", 0, 0, 0.7836], ["Si", "2b", 0.5, 0, 0.4208], ["Si", "2b", 0.5, 0, 0.5661]], "relaxed_in": "r²SCAN", "starting_structure": "a calculated one from the Open Quantum Materials Database"}, "values": {"filled_shells": {"La 5d": {"electrons_per_atom": 2.3, "centre_eV": -2.64, "lower_mark_eV": -8.3, "upper_mark_eV": -0.4}, "La 4f": {"electrons_per_atom": 0.2, "centre_eV": -1.98, "lower_mark_eV": -6.0, "upper_mark_eV": -0.2}, "Fe 3d": {"electrons_per_atom": 6.8, "centre_eV": -2.12, "lower_mark_eV": -3.9, "upper_mark_eV": -0.4}, "Pt 5d": {"electrons_per_atom": 8.9, "centre_eV": -4.28, "lower_mark_eV": -6.0, "upper_mark_eV": -1.9}, "Si 3p": {"electrons_per_atom": 2.9, "centre_eV": -3.61, "lower_mark_eV": -7.7, "upper_mark_eV": -1.0}}, "states_at_the_fermi_level_per_eV_per_atom": 0.62, "mean_states_per_eV_per_atom_in_ranges_from_the_fermi_level": {"−1.5 to 0 eV": 0.63, "−0.3 to 0 eV": 0.68, "0 to 0.3 eV": 0.41, "0 to 1.5 eV": 0.44}, "shares_at_the_fermi_level_percent": {"Fe 3d": 31, "La 5d": 28, "Si 3p": 20, "Pt 5d": 6, "La 4f": 4, "the rest": 11}, "states_at_the_fermi_level_per_eV_per_atom_of_its_element": {"La 5d": 0.69, "La 4f": 0.099, "Fe 3d": 1.52, "Pt 5d": 0.29, "Si 3p": 0.25}}, "ground_state": {"method": "r²SCAN", "program": "our DFT code", "energy_above_hull_meV_per_atom": 88, "magnetic_order": "antiferromagnetic"}, "notes_on_the_results": {"notes": ["Within 1.5 eV of the Fermi level the density of states, per eV and atom and averaged over about 0.1 eV, is highest (0.80) at −1.25 eV. Within 1.5 eV of the Fermi level it is lowest (0.29) at +0.30 eV."]}, "run_times": {"this_property": ["Our DFT code, r²SCAN single point with density of states (16 atoms, 144 k-points, 968-point k-mesh for the density of states, spin-polarised): 5.9 min on 16 vCPUs (Intel Xeon)."]}}